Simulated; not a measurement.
{"formula": "SrIn2Sn2", "space_group": "I4/mmm", "property": "band gap", "method": {"name": "HSE06, without phonons or spin–orbit coupling", "program": "dft", "known_error": "In our tests HSE06 closed several narrow gaps, of up to 0.3 eV, and an optical one of 0.75 eV. A zero can also be false where the real crystal has a lower symmetry."}, "notes": ["The remaining notes are on the crystal's structure and ground state.", "r²SCAN puts grey tin, the reference for Sn, about 0.1 eV per atom too far below white tin, the metal (against the real difference in Mehl et al., arXiv:2010.07168). So a metal's formation energy can be about 0.1 eV too high for each Sn atom, as our fit to measured intermetallics also finds, with a wide scatter. That changes its energy above the hull only where elemental Sn is a competing phase."], "caution": "The crystal's structure or ground state is in some doubt; see the notes after the results.", "values": {"band_gap_eV": 0.0, "band_gap_with_spin_orbit_eV": null}, "structure": {"cell": {"a": 5.3, "c": 10.894}, "sites": [["Sr", "2a", 0, 0, 0], ["In", "4e", 0, 0, 0.3724], ["Sn", "4d", 0, 0.5, 0.25]], "relaxed_in": "r²SCAN", "starting_structure": "a calculated one from the Alexandria database"}, "ground_state": {"method": "r²SCAN", "program": "dft", "energy_above_hull_meV_per_atom": 72, "band_gap_eV": 0.0, "band_gap_with_spin_orbit_eV": 0.0, "magnetic_order": "none"}, "notes_on_the_results": {"notes": ["HSE06 with spin–orbit coupling wasn't run, since so plain a metal would have no gap with it either.", "The remaining notes are on the crystal's structure and ground state.", "Another structure of this formula, one from Alexandria in space group P-3m1, lies 64 meV per atom below the crystal."]}, "run_times": {"this_property": ["HSE06 single point with band energies (5 atoms, 5×5×5 k-mesh, bands at 6 k-points): 22 s on 16 vCPUs (Intel Xeon)."]}}